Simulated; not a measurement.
{"formula": "La4Ag3Ga", "space_group": "P4/mmm", "property": "electric field gradients and quadrupole couplings", "method": {"name": "r²SCAN", "program": "dft", "known_error": "In our tests on 74 crystals, none a known magnet or with a U, 83 quadrupole couplings lay typically 10% from the measured ones, but small ones can be far off, and in four salts with nearly degenerate d orbitals Fe's Mössbauer splittings were mostly 1.6 to 3 times too large."}, "notes": ["The gradients are for atoms at rest. Vzz is the tensor's principal value of largest size. A coupling is the size of eQVzz/h, for the isotope's tabulated quadrupole moment Q (Stone, IAEA, INDC(NDS)-0833, 2021). A site's number counts its element's sites in the structure's order.", "The gradients are those of the magnetic state, whose order, uneven filling of the orbitals or slight distortion can give a site a gradient or an asymmetry that the structure's symmetry forbids. Where it makes a site's atoms differ, the largest is given. An NQR line leaves out the hyperfine field of that order, which would split it."], "caution": "Some of these results are doubtful; see the notes after them.", "values": {"sites": {"La1": {"Vzz_1e21_V_per_m2": -2.98, "asymmetry": 0.0, "isotope": "139La", "quadrupole_coupling_size_MHz": 14.9, "highest_NQR_line_MHz": 3.19}, "La2": {"Vzz_1e21_V_per_m2": 0.32, "asymmetry": 0.0, "isotope": "139La", "quadrupole_coupling_size_MHz": 1.57, "highest_NQR_line_MHz": 0.337}, "Ag1": {"Vzz_1e21_V_per_m2": -1.36, "asymmetry": 0.0}, "Ag2": {"Vzz_1e21_V_per_m2": 0.82, "asymmetry": 0.0}, "Ga": {"Vzz_1e21_V_per_m2": -4.28, "asymmetry": 0.0, "Vzz_axis": "along c", "isotope": "69Ga", "quadrupole_coupling_size_MHz": 17.7, "highest_NQR_line_MHz": 8.85}}}, "structure": {"cell": {"a": 3.784, "c": 15.386}, "sites": [["La", "2g", 0, 0, 0.1264], ["La", "2g", 0, 0, 0.3798], ["Ag", "1c", 0.5, 0.5, 0], ["Ag", "2h", 0.5, 0.5, 0.2489], ["Ga", "1d", 0.5, 0.5, 0.5]], "relaxed_in": "r²SCAN", "starting_structure": "a calculated one from the Alexandria database"}, "ground_state": {"method": "r²SCAN", "program": "dft", "energy_above_hull_meV_per_atom": 18, "magnetic_order": "ferromagnetic", "kind_of_order_is_decided_in_this_method": false}, "notes_on_the_results": {"notes": ["By Löwdin's projections, Ga's p orbital along the axis of Vzz holds 0.86 electrons, and the two across it 0.69 each on average. These counts move charge from anions to cations, so they compare only between sites with like neighbours, and to about 0.03 electron. In our tests an imbalance of under 0.2 electron followed the gradient poorly.", "At La1, La2, Ag1 and Ag2, a coarser mesh of k-points may change the gradient by up to a quarter, or by 0.04 × 10²¹ V/m² where it is small.", "The remaining notes are on the crystal's structure and ground state.", "The magnetic order is undecided, since the lowest states are too close to rank with confidence. DFT often gives a metal weak moments that the real one lacks, so this one's may not be real."]}, "run_times": {"this_property": ["r²SCAN single point with electric field gradients, 2 runs (8 atoms, spin-polarised): 39 s (864 k-points) and 69 s (1,800 k-points) on 16 vCPUs (AMD EPYC).", "r²SCAN single point (8 atoms, 392 k-points, spin-polarised): 2.1 min on 4 vCPUs (AMD EPYC).", "Together these used 37 vCPU-minutes."]}}